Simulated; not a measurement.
{"formula": "ZnO", "crystal": "ZnO", "space_group": "P6_3mc", "property": "how much a point defect lowers the lattice thermal conductivity", "of": {"defect": "Cd on Zn's site", "site": "2b (0.3333, 0.6667, -0.0003)", "charge": 0, "unpaired_electrons": 0, "guest's_distance_from_that_site_in_r²SCAN_Å": 0.0, "masses_amu": {"Cd": 112.4, "Zn": 65.4}, "1e20_per_cm3_as_percent_of_the_atoms": 0.12}, "series": ["Defects on Zn's site in ZnO, at a charge of 0, as scatterers of heat", "Cd on Zn's site in ZnO, at each charge, as a scatterer of heat", "Cd on Zn's site in different crystals, at a charge of 0, as a scatterer of heat"], "method": {"programs": "VASP 6.6.1 for the forces, phono3py 4.13 for three-phonon scattering and the Boltzmann equation, FourPhonon 1.3 for four-phonon scattering, and our own scripts for the sum over the three lowest branches, isotope scattering (by Tamura's formula), relaxations, force constants and T-matrix", "steps": ["The defect's spin and starting structure were taken from a separate search of ours in VASP, among several structures. By that search's energies in r²SCAN, set against HSE06's band edges, this is its stable charge for Fermi levels from 0 to 2.54 eV above the valence-band top, in a gap of 2.54 eV.", "It was relaxed in r²SCAN in supercells of 72 and 192 sites, and from r²SCAN's structure in HSE06 and in PBEsol in 72, each at that method's own lattice constants. Since one k-point can distort a defect in the small supercell, r²SCAN relaxed it there with 3 symmetric ones, and the force that one alone then leaves was taken out of the other two methods' relaxations. Its distances and stretching constants are given for the large supercell in r²SCAN, and for the small one in the other two.", "In each of those, force constants were calculated for the guest and its first neighbours, and for any far-moved or spin-bearing atoms and their neighbours, by moves of ±0.02 Å, with symmetry used for equivalent atoms. In r²SCAN's small supercell that was done for the nearest 18 atoms, out to about the second neighbours, and every method takes the outer ones' part from there. HSE06 and PBEsol take the change from the small supercell to the large one from r²SCAN. Further out, to about 9 Å, the change in the force constants comes from the defect's strain and the pure crystal's third-order constants.", "Each phonon's rate of scattering is the T-matrix's, which holds to all orders for one defect in an endless crystal (after Mingo and others, 2010). It's averaged over the defect's orientations, multiplied by the concentration, and added to the phonon's other rates. A rate that is given for a frequency is a weighted mean over the phonons within about 12% of it, each scaled to it as the fourth power (or within about 20% and as the square, for the pure crystal's). So near a sharp resonance it can be far from the rate at that very frequency. Mass and bonds interfere, so their separate parts don't add up to the whole. A resonance here is a frequency at which one scattering channel's phase shift rises through an odd multiple of π/2, where that channel scatters as strongly as it can. It may be sharp or very broad, and is counted only if the shift goes on by at least 0.1π before it falls back. The shifts are found with the crystal's spectrum smoothed over about 0.2% of its highest frequency, so a resonance that needs a sharper feature of that spectrum, such as a flat band's edge, isn't counted. In 200 tests on coarser grids of frequencies and wavevectors, 96% gave the same result within 3%. In the others the lowest resonance moved by up to 60%, or was found on only one grid.", "The pure crystal was relaxed in each method, at 0 K and with no thermal expansion. HSE06's was relaxed in r²SCAN with the hybrid's change in the forces and stress added, as found in a supercell of 72 atoms.", "Its harmonic force constants come from moving each atom by ±0.02 Å, in r²SCAN in a supercell of 192 atoms. HSE06's and PBEsol's are those, plus the method's own difference from r²SCAN in 72 atoms. Each supercell has one k-point, away from Γ, and a cutoff of 420 eV. The dipoles' long-range part has VASP's Born charges in PBEsol, and the electronic permittivity in r²SCAN from our DFT code. It's multiplied by 1.09 in HSE06 and 0.88 in PBEsol, as fitted to their distant force constants.", "Its third- and fourth-order constants were fitted to the forces in small, randomly shaken supercells, in r²SCAN and in PBEsol. HSE06 has no fit of its own. It takes r²SCAN's, with the third order multiplied by 0.94, the ratio of the two methods' cubic forces in one shaken supercell.", "The conductivity is the lattice's alone, with three-phonon, four-phonon and natural isotope scattering, and is a mean over directions unless one is named. Relaxation times were summed over a mesh of 10,625 wavevectors, except in the three lowest branches, which our own script summed over 6,000 distinct ones that crowd towards Γ. There the three- and four-phonon rates are interpolated, with the three-phonon ones near Γ calculated on meshes two and four times as fine. For longer waves than were calculated, both are taken to fall as the square of the frequency. What the full solution of the Boltzmann equation adds to the relaxation times' result was taken from a mesh of 2,025 wavevectors, and the tunnelling between branches was added."], "known_error": "This method missed our pass mark against measurements at 300 K. For 11 impurities that give few free carriers, r²SCAN's added thermal resistivity is typically off by a factor of 1.6, either way, where the mark was 1.5. The worst three are off by 2.5 to 3, and the conductivity itself typically by 22%. Of 21 pairs of their samples that differ clearly, 15 are in the right order. A twelfth impurity gave no result. No oxide is in that check. The change in the force constants is cut off beyond the nearest atoms, in every method alike. Against r²SCAN's own forces for a frozen sound wave, on ten dopants, that put the bonds' part of the scattering off by about 10% in the middle of the acoustic band, and by a typical factor of 1.5 (2.7 at worst) at the lowest frequencies tested, either way. Against published calculations of 12 defects, r²SCAN's added resistivity is within 40% for nine. For three shallow dopants it's about two to four times smaller than theirs, which we haven't explained."}, "results": {"r²SCAN": {"mean_conductivity_at_300_K_W_per_m_K": {"pure": 45.6, "1e17 per cm³": 45.6, "1e18 per cm³": 45.2, "1e19 per cm³": 42.4, "1e20 per cm³": 31.5, "1e21 per cm³": 15.3}, "defects_per_cm3_that_lower_it_by": {"a tenth": 1.5e+19, "half": 3.4e+20}, "with_1e20_defects_per_cm3": {"fall_at_300_K_percent": 31, "added_thermal_resistivity_at_300_K_m_K_per_kW": 9.8, "conductivity_at_300_K_with_part_of_the_scattering_W_per_m_K": {"the change of mass alone": 39.2, "the change of the bonds alone": 38.0}, "other_conductivities_W_per_m_K": {"across c, at 300 K": {"pure": 44.1, "with_defects": 30.2}, "along c, at 300 K": {"pure": 48.6, "with_defects": 34.0}, "at 200 K": {"pure": 77.9, "with_defects": 46.2}, "at 400 K": {"pure": 31.5, "with_defects": 23.7}, "at 600 K": {"pure": 18.9, "with_defects": 15.5}, "with boundaries that limit free paths to 20 nm, at 300 K": {"pure": 11.0, "with_defects": 9.69}, "with boundaries that limit free paths to 100 nm, at 300 K": {"pure": 22.2, "with_defects": 17.2}, "with boundaries that limit free paths to 1000 nm, at 300 K": {"pure": 36.3, "with_defects": 25.2}}, "below_which_half_of_the_heat_is_carried_by_relaxation_times_at_300_K": {"frequency_THz": {"pure": 2.4}, "free_path_nm": {"pure": 98}}, "mean_scattering_rates_of_phonons_at_300_K_per_ns": {"1.5 THz": {"by_the_defects": 5.8, "by_their_mass_alone": 0.7, "by_their_bonds_alone": 1.5, "in_the_pure_crystal": 14}, "2 THz": {"by_the_defects": 75, "by_their_mass_alone": 3.5, "by_their_bonds_alone": 8.4, "in_the_pure_crystal": 22}, "3 THz": {"by_the_defects": 33, "by_their_mass_alone": 20, "by_their_bonds_alone": 29, "in_the_pure_crystal": 72}, "4 THz": {"by_the_defects": 26, "by_their_mass_alone": 15, "by_their_bonds_alone": 16, "in_the_pure_crystal": 120}}}, "lowest_resonance": {"frequency_THz": 2.2}, "the_guest's_neighbours": [{"to": "3 O", "distance_Å": 2.17, "stretching_constant_eV_per_Å2": 6.9}, {"to": "1 O", "distance_Å": 2.18, "stretching_constant_eV_per_Å2": 6.2}], "Zn's_neighbours_in_the_pure_crystal": [{"to": "3 O", "distance_Å": 1.97, "stretching_constant_eV_per_Å2": 6.0}, {"to": "1 O", "distance_Å": 1.98, "stretching_constant_eV_per_Å2": 5.6}], "principal_stiffnesses_against_moving_that_atom_alone_eV_per_Å2": {"Cd": [10.7, 11.7, 11.7], "Zn in the pure crystal": [10.8, 11.5, 11.5]}}, "HSE06": {"mean_conductivity_at_300_K_W_per_m_K": {"pure": 51.5, "1e17 per cm³": 51.5, "1e18 per cm³": 51.1, "1e19 per cm³": 48.1, "1e20 per cm³": 36.2, "1e21 per cm³": 18.2}, "defects_per_cm3_that_lower_it_by": {"a tenth": 1.7e+19, "half": 3.8e+20}, "with_1e20_defects_per_cm3": {"fall_at_300_K_percent": 30, "added_thermal_resistivity_at_300_K_m_K_per_kW": 8.2, "conductivity_at_300_K_with_part_of_the_scattering_W_per_m_K": {"the change of mass alone": 44.1, "the change of the bonds alone": 44.6}, "other_conductivities_W_per_m_K": {"across c, at 300 K": {"pure": 50.4, "with_defects": 35.3}, "along c, at 300 K": {"pure": 53.7, "with_defects": 38.0}, "at 200 K": {"pure": 88.8, "with_defects": 54.4}, "at 400 K": {"pure": 35.4, "with_defects": 26.9}, "at 600 K": {"pure": 21.1, "with_defects": 17.5}, "with boundaries that limit free paths to 20 nm, at 300 K": {"pure": 11.0, "with_defects": 9.72}, "with boundaries that limit free paths to 100 nm, at 300 K": {"pure": 22.6, "with_defects": 17.6}, "with boundaries that limit free paths to 1000 nm, at 300 K": {"pure": 39.1, "with_defects": 27.3}}, "below_which_half_of_the_heat_is_carried_by_relaxation_times_at_300_K": {"frequency_THz": {"pure": 2.3}, "free_path_nm": {"pure": 140}}, "mean_scattering_rates_of_phonons_at_300_K_per_ns": {"1.5 THz": {"by_the_defects": 3.1, "by_their_mass_alone": 0.59, "by_their_bonds_alone": 0.86, "in_the_pure_crystal": 11}, "2 THz": {"by_the_defects": 31, "by_their_mass_alone": 2.8, "by_their_bonds_alone": 3.7, "in_the_pure_crystal": 18}, "3 THz": {"by_the_defects": 38, "by_their_mass_alone": 26, "by_their_bonds_alone": 33, "in_the_pure_crystal": 66}, "4 THz": {"by_the_defects": 29, "by_their_mass_alone": 17, "by_their_bonds_alone": 16, "in_the_pure_crystal": 130}}}, "lowest_resonance": {"frequency_THz": 2.4}, "the_guest's_neighbours": [{"to": "3 O", "distance_Å": 2.16, "stretching_constant_eV_per_Å2": 7.1}, {"to": "1 O", "distance_Å": 2.18, "stretching_constant_eV_per_Å2": 6.2}], "Zn's_neighbours_in_the_pure_crystal": [{"to": "3 O", "distance_Å": 1.98, "stretching_constant_eV_per_Å2": 5.6}, {"to": "1 O", "distance_Å": 1.99, "stretching_constant_eV_per_Å2": 5.2}], "principal_stiffnesses_against_moving_that_atom_alone_eV_per_Å2": {"Cd": [10.8, 11.9, 11.9], "Zn in the pure crystal": [10.6, 11.4, 11.4]}}, "PBEsol": {"mean_conductivity_at_300_K_W_per_m_K": {"pure": 44.0, "1e17 per cm³": 43.9, "1e18 per cm³": 43.6, "1e19 per cm³": 40.9, "1e20 per cm³": 30.7, "1e21 per cm³": 15.4}, "defects_per_cm3_that_lower_it_by": {"a tenth": 1.6e+19, "half": 3.7e+20}, "with_1e20_defects_per_cm3": {"fall_at_300_K_percent": 30, "added_thermal_resistivity_at_300_K_m_K_per_kW": 9.8, "conductivity_at_300_K_with_part_of_the_scattering_W_per_m_K": {"the change of mass alone": 37.9, "the change of the bonds alone": 37.3}, "other_conductivities_W_per_m_K": {"across c, at 300 K": {"pure": 42.8, "with_defects": 29.7}, "along c, at 300 K": {"pure": 46.3, "with_defects": 32.8}, "at 200 K": {"pure": 75.2, "with_defects": 45.4}, "at 400 K": {"pure": 30.4, "with_defects": 23.0}, "at 600 K": {"pure": 17.9, "with_defects": 14.9}, "with boundaries that limit free paths to 20 nm, at 300 K": {"pure": 10.4, "with_defects": 9.13}, "with boundaries that limit free paths to 100 nm, at 300 K": {"pure": 20.8, "with_defects": 16.2}, "with boundaries that limit free paths to 1000 nm, at 300 K": {"pure": 34.5, "with_defects": 24.2}}, "below_which_half_of_the_heat_is_carried_by_relaxation_times_at_300_K": {"frequency_THz": {"pure": 2.2}, "free_path_nm": {"pure": 110}}, "mean_scattering_rates_of_phonons_at_300_K_per_ns": {"1.5 THz": {"by_the_defects": 5.8, "by_their_mass_alone": 0.76, "by_their_bonds_alone": 1.4, "in_the_pure_crystal": 13}, "2 THz": {"by_the_defects": 79, "by_their_mass_alone": 4.1, "by_their_bonds_alone": 8.0, "in_the_pure_crystal": 22}, "3 THz": {"by_the_defects": 31, "by_their_mass_alone": 18, "by_their_bonds_alone": 25, "in_the_pure_crystal": 77}, "4 THz": {"by_the_defects": 24, "by_their_mass_alone": 13, "by_their_bonds_alone": 14, "in_the_pure_crystal": 120}}}, "lowest_resonance": {"frequency_THz": 2.1}, "the_guest's_neighbours": [{"to": "3 O", "distance_Å": 2.16, "stretching_constant_eV_per_Å2": 6.9}, {"to": "1 O", "distance_Å": 2.17, "stretching_constant_eV_per_Å2": 6.2}], "Zn's_neighbours_in_the_pure_crystal": [{"to": "4 O", "distance_Å": 1.97, "stretching_constant_eV_per_Å2": 5.6}], "principal_stiffnesses_against_moving_that_atom_alone_eV_per_Å2": {"Cd": [10.4, 11.1, 11.1], "Zn in the pure crystal": [10.4, 10.9, 10.9]}}}, "agreement": "At 300 K, 1e20 of these defects per cm³ lower the mean conductivity by 31% in r²SCAN, 30% in HSE06 and 30% in PBEsol. So the methods agree closely on the added resistivity, whose largest value is 1.20 times the smallest. Beside that of the Zn that it replaces, the guest's mean stiffness is the same in r²SCAN, 3% higher in HSE06 and 2% higher in PBEsol. In every method the changes of mass and of the bonds scatter about equally. The lowest resonance is at 2.2 THz in r²SCAN, 2.4 THz in HSE06 and 2.1 THz in PBEsol.", "structure": {"host": {"cell_in_Å": {"r²SCAN": {"a": 3.241, "c": 5.22}, "HSE06": {"a": 3.255, "c": 5.244}, "PBEsol": {"a": 3.236, "c": 5.225}}, "sites_in_r²SCAN": [["Zn", "2b", 0.3333, 0.6667, -0.0003], ["O", "2b", 0.3333, 0.6667, 0.3793]], "starting_structure": "a measured one from the Crystallography Open Database"}, "the_guest's_place_in_r²SCAN_as_fractions_of_the_cell": [0.334, 0.667, 0.999], "nearby_atoms_in_r²SCAN_in_Å_from_the_guest_with_x_along_a_and_y_in_the_plane_of_a_and_b": [["Cd", 0.0, 0.0, 0.0], ["O", 1.78, -1.03, -0.69], ["O", 0.0, 2.05, -0.69], ["O", -1.78, -1.03, -0.69], ["O", 0.0, 0.0, 2.18], ["O", 0.0, 0.0, -3.21], ["Zn", 1.65, -0.95, 2.66], ["Zn", 1.65, -0.95, -2.65], ["Zn", 0.0, 1.9, 2.66], ["Zn", 0.0, 1.9, -2.65], ["Zn", -1.65, -0.95, -2.65], ["Zn", -1.65, -0.95, 2.66], ["Zn", -1.65, 2.85, 0.01], ["Zn", 1.64, -2.85, 0.01], ["Zn", 3.29, 0.0, 0.01], ["Zn", 1.64, 2.85, 0.01], ["Zn", -3.29, 0.0, 0.01], ["Zn", -1.65, -2.85, 0.01]]}, "notes": {"on all the methods": ["These values are for this defect alone, spread at random, with no clusters or precipitates. The higher concentrations may be far more than the crystal can dissolve.", "Spin–orbit coupling is left out.", "In r²SCAN, the added resistivity at 1e20 per cm³ changes by 3.8% without the finest mesh of wavevectors, by relaxation times, and by 1.3% if the second neighbours' own force constants come from the strain alone.", "The pure crystal's own force constants and scattering rates were calculated once beforehand, in 715 core-hours, which the runs below leave out."]}, "run_times": ["r²SCAN relaxation in VASP, 2 runs (72 to 192 atoms): 1,609 to 2,997 s each on 32 vCPUs (Intel Xeon).", "r²SCAN relaxation in VASP (72 atoms): 184 s on 16 vCPUs (Intel Xeon).", "r²SCAN force constants in VASP, 2 runs (72 atoms): 1,783 to 2,085 s each on 16 vCPUs (AMD EPYC).", "the change in the force constants, and the supercell's stability, 8 runs: 1 to 2 s each on 4 vCPUs (AMD EPYC, Intel Xeon).", "r²SCAN force constants in VASP, 3 runs (192 atoms): 3,181 to 5,227 s each on 32 vCPUs (AMD EPYC, Intel Xeon).", "the T-matrix, and the Boltzmann equation in phono3py, 3 runs: 208 to 372 s each on 16 vCPUs (AMD EPYC).", "the scattering's phase shifts, for any resonances, 3 runs: 55 to 59 s each on 16 vCPUs (AMD EPYC).", "HSE06 relaxation in VASP (72 atoms): 923 s on 32 vCPUs (Intel Xeon).", "HSE06 force constants in VASP, 3 runs (72 atoms): 1,471 to 2,159 s each on 32 vCPUs (AMD EPYC, Intel Xeon).", "PBEsol relaxation in VASP (72 atoms): 165 s on 16 vCPUs (Intel Xeon).", "PBEsol force constants in VASP (72 atoms): 918 s on 16 vCPUs (AMD EPYC)."]}